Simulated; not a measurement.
{"formula": "Cd3O2F2", "space_group": "P2_1/c", "property": "effective masses", "method": {"name": "r²SCAN without spin–orbit coupling or phonons, as the bare bands' conductivity masses, averaged over each edge's carriers at 300 K", "program": "The DFT code and BoltzTraP2 26.3.1"}, "notes": ["A carrier's mass is the harmonic mean over directions.", "The distance to the next band is the least at one k-point, among the states within 0.1 eV of the edge.", "Coordinates of k are in the reciprocal axes of the conventional cell.", "The remaining notes are on the crystal's structure and ground state.", "The gap of an oxide of Zn, Cd, In or tetravalent Sn in r²SCAN is often half the real one."], "caution": "Some of these results are doubtful; see the notes after them.", "values": {"electron_mass_mₑ": 0.28, "electron_masses_by_direction_mₑ": {"at 2° from a": 0.25, "along b": 0.29, "at 2° from the normal to the ab plane": 0.32}, "electron_density_of_states_mass_mₑ": 0.28, "effective_density_of_conduction_states_at_300_K_per_cm3": 3.7e+18, "conduction_bottom_at": "Γ", "distance_to_the_next_conduction_band_eV": 4.3, "hole_mass_mₑ": 3.8, "hole_masses_by_direction_mₑ": {"at 6° from [10−1]": 3.2, "along b": 4.0, "at 5° from [101]": 4.4}, "hole_density_of_states_mass_mₑ": 9.1, "effective_density_of_valence_states_at_300_K_per_cm3": 6.9e+20, "valence_top_at": "near k = (0.46, 0.32, −0.21)", "distance_to_the_next_valence_band_eV": 0.0}, "structure": {"cell": {"a": 6.295, "b": 6.309, "c": 6.178, "beta": 118.66}, "sites": [["Cd", "2a", 0, 0, 0], ["Cd", "4e", 0.3329, 0.0687, 0.7156], ["O", "4e", 0.3416, 0.1201, 0.0797], ["F", "4e", 0.102, 0.6518, 0.9029]], "relaxed_in": "r²SCAN", "starting_structure": "a calculated one, made by putting other elements into a structure from the Materials Project or the Crystallography Open Database and relaxing it with the learned potential PET-OMat"}, "ground_state": {"method": "r²SCAN", "program": "dft", "energy_above_hull_meV_per_atom": 67, "magnetic_order": "none"}, "notes_on_the_results": {"notes": ["The gap of these bands, 1.35 eV, is well under HSE06's with spin–orbit coupling, 2.40, so a light band's mass is probably too light."], "on_the_method": {"known_error": "We have no test on bands as narrow as its holes', whose masses depend strongly on the functional, and whose real carriers often hop as small polarons."}}, "run_times": {"this_property": ["r²SCAN single point with band energies, 6 runs (14 atoms, 48 k-points): from 6 s (bands at 75 k-points) to 32 s (bands at 282 k-points) on 16 vCPUs, summing to 95 s.", "r²SCAN single point with band energies (14 atoms, 48 k-points, bands at 1 k-point): 10 s on 4 vCPUs (Intel Xeon).", "BoltzTraP2, band interpolation and Boltzmann transport (14 atoms, 5 bands, 634 irreducible k-points): 38 s on 4 vCPUs (AMD EPYC).", "Together these used 29 vCPU-minutes."]}}